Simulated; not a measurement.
{"formula": "CaPt4Ga2Al", "space_group": "R-3m", "property": "optical response and colour of a metal", "method": {"name": "r²SCAN", "program": "dft", "known_error": "In our tests on 21 metals, its reflectance near 633 nm missed the measured one by 4 percentage points in the median, but by 19 to 28 in copper, TiN and AuAl₂, and in an earlier test by 38 in VN."}, "notes": ["The spectrum is that of independent particles, without local fields or spin–orbit coupling. The free electrons' damping isn't calculated, but taken as 0.1 eV. The transitions between bands are smeared by 0.1 eV, and their lifetimes, which would smooth peaks and dips, are left out.", "A reflectance is a flat surface's at normal incidence, and the colour is that of its mirror reflection in daylight. They and ε are means over polarisations. The film is free-standing and has that mean ε, and the sunlight is AM1.5G. The sphere is far smaller than the wavelength, and a value for a range is a mean over photon energy.", "The lowest plasmon is taken as the first energy at which ε₁ rises through zero with an ε₂ under 2, or under 5 if that zero is sharp. The strongest peak of energy loss can lie far higher. Over 8 eV ε₁ often grazes zero, so the plasmon can be many eV wide, and another zero could have counted. Its energy hasn't been tested against measurement."], "values": {"unscreened_plasma_energy_of_free_electrons_eV": 5.76, "least_unscreened_plasma_energy_over_polarisations_eV": 4.45, "polarisation_of_plasmon_and_onset": "across c", "lowest_plasmon_eV": 12.97, "interband_onset_eV": null, "reflectance_percent": {"450 nm": 54, "550 nm": 64, "633 nm": 65, "650 nm": 65}, "permittivity_at_633_nm": {"ε1": -7.2, "ε2": 15}, "interband_ε2": {"0.5 eV": 47, "0.75 eV": 49, "1 eV": 36, "1.25 eV": 22, "1.5 eV": 20, "2 eV": 15, "3 eV": 7.6, "5 eV": 5.9}, "plasmonic_quality_−ε1/ε2_at_633_nm": 0.47, "colour_CIELAB": {"L*": 84, "a*": -2, "b*": 8, "C*": 8}, "sunlight_absorbed_by_an_opaque_piece_percent": 34, "daylight_through_a_10_nm_film_percent": 29, "width_of_hyperbolic_range_eV": 0.0, "absorption_of_a_small_sphere_in_water_um2_per_um3": {"400 to 700 nm": 24, "700 to 1350 nm": 4.6}, "mean_interband_ε2_from_800_to_2500_nm": 34}, "structure": {"cell": {"a": 4.283, "c": 25.977}, "sites": [["Ca", "3a", 0, 0, 0], ["Pt", "6c", 0, 0, 0.1364], ["Pt", "6c", 0, 0, 0.4067], ["Ga", "6c", 0, 0, 0.2489], ["Al", "3b", 0, 0, 0.5]], "relaxed_in": "r²SCAN", "starting_structure": "a calculated one from the Alexandria database"}, "ground_state": {"method": "r²SCAN", "program": "dft", "energy_above_hull_meV_per_atom": 102, "magnetic_order": "none"}, "notes_on_the_results": {"notes": ["The free electrons' plasma energy is 5.76 eV (6.3 across c and 4.4 along c). The plasmon is given for light polarised across c, where the crystal conducts best. That polarisation's ε₁ first rises through zero at 3.34 eV, but with an ε₂ of 5.9 that is too damped to count as a plasmon. The lowest zero that is sharp, or has little loss, is the plasmon at 12.97 eV.", "For light polarised across c, the ε₂ of the transitions between bands is already over 1 at 0.3 eV, the lowest energy that is looked at, so no onset is given. A clear window, in which it stays under 1 just above the plasmon, is looked for only where the plasmon lies under 5 eV.", "At 633 nm, by axis, ε is −14 + 13i across c and 5.8 + 21i along c. Depending on the polarisation, it reflects 72% across c and 50% along c, a contrast of 22 points.", "Between 0.5 and 5 eV, a small sphere of it in water absorbs with its most prominent peak at 3.12 eV, where its cross-section for each volume is 49 μm² per μm³ and ε is −2.1 + 5.5i for the polarisation that absorbs most. By 5 eV that cross-section has risen further, to 64. The sphere's plasmon needs ε₁ near −3.5 and a small ε₂.", "From 4.41 eV to 5.77 eV, ε₁ is negative for one polarisation and positive for another, and that is the widest of several such stretches. But to count as hyperbolic it has to be larger in size than ε₂ in both, and no such range is 0.05 eV wide. Within that stretch it comes nearest at 4.64 eV, where ε is −1.3 + 7.2i across c and 1.0 + 5.0i along c."]}, "run_times": {"this_property": ["r²SCAN single point with independent-particle optics (8 atoms, 400 k-points, 124 bands, k·p interpolation between the k-points): 2.5 min on 4 vCPUs (Intel Xeon)."]}}